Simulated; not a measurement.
{"formula": "Ir4Ge5", "space_group": "P2_1/m", "property": "Mössbauer parameters", "of": {"nucleus": "193Ir"}, "method": {"name": "r²SCAN", "program": "dft", "known_error": "These runs use's own PAW data, which differ from the ground state's."}, "notes": ["Spin–orbit coupling is left out, which can move the gradients at and beside Ir. In our tests it moved some heavy elements' by next to nothing, and Bi's in Bi₂Se₃ by over half."], "caution": "The crystal's structure or ground state is in some doubt; see the notes after the results.", "structure": {"cell": {"a": 6.077, "b": 3.755, "c": 12.753, "beta": 100.44}, "sites": [["Ir", "2e", 0.1066, 0.25, 0.2743], ["Ir", "2e", 0.214, 0.25, 0.05], ["Ir", "2e", 0.2852, 0.25, 0.7298], ["Ir", "2e", 0.2989, 0.25, 0.5017], ["Ge", "2e", 0.0204, 0.25, 0.8592], ["Ge", "2e", 0.4723, 0.25, 0.2271], ["Ge", "2e", 0.4966, 0.25, 0.9221], ["Ge", "2e", 0.6504, 0.25, 0.6307], ["Ge", "2e", 0.8849, 0.25, 0.4199]], "relaxed_in": "r²SCAN", "starting_structure": "a guess, made by putting other elements into another crystal's structure, and relaxing or resizing it with learned potentials"}, "values": {"sites": {"Ir1": {"isomer_shift_mm_per_s": -0.7, "quadrupole_splitting_mm_per_s": 2.44, "Vzz_1e21_V_per_m2": 14.4, "asymmetry": 0.8, "Vzz_axis": "along b"}, "Ir2": {"isomer_shift_mm_per_s": -0.71, "quadrupole_splitting_mm_per_s": -2.83, "Vzz_1e21_V_per_m2": -17.6, "asymmetry": 0.51, "Vzz_axis": "at 14° to its shortest bond (to Ge)"}, "Ir3": {"isomer_shift_mm_per_s": -0.46, "quadrupole_splitting_mm_per_s": 2.26, "Vzz_1e21_V_per_m2": 14.1, "asymmetry": 0.48, "Vzz_axis": "along b"}, "Ir4": {"isomer_shift_mm_per_s": -0.74, "quadrupole_splitting_mm_per_s": 2.63, "Vzz_1e21_V_per_m2": 16.5, "asymmetry": 0.44, "Vzz_axis": "along b"}}, "mean_isomer_shift_mm_per_s": -0.65}, "ground_state": {"method": "r²SCAN", "program": "dft", "energy_above_hull_meV_per_atom": 53, "magnetic_order": "none"}, "notes_on_the_results": {"notes": ["The parameters are for atoms at rest. Velocities are for the γ ray of 73 keV. The splitting has the sign of eQVzz, for the ground level's tabulated quadrupole moment Q of +751 mb (Stone, IAEA, INDC(NDS)-0833, 2021). A site's number counts its element's sites in the structure's order.", "By Löwdin's projections in the DFT code, Ir1's d orbitals hold 8.10 electrons, and dxy + dx²−y² − (dxz + dyz)/2 − dz² is −0.07, with z along the axis of Vzz; Ir2's d orbitals hold 8.10 electrons, and dxy + dx²−y² − (dxz + dyz)/2 − dz² is 0.00, with z along the axis of Vzz; Ir4's d orbitals hold 8.12 electrons, and dxy + dx²−y² − (dxz + dyz)/2 − dz² is 0.00, with z along the axis of Vzz. These counts move charge from anions to cations, so they compare only between sites with like neighbours, and to about 0.03 electron. A positive imbalance makes Vzz more positive, but uneven p orbitals, which aren't counted, often outweigh it.", "The isomer shift is against Ir metal, from the density at the nucleus by a straight line that is fitted to the measured shifts of 7 sites. So few sites make the known error itself unsure, and five of them are complex ions, which we calculated in salts of our own choice.", "The remaining notes are on the crystal's structure and ground state.", "The crystal lies 53 meV per atom above another structure of this formula, one from the Materials Project in space group P-4c2."]}, "run_times": {"this_property": ["r²SCAN single point with electric field gradients (18 atoms, 648 k-points): 78 s on 16 vCPUs (Intel Xeon).", "r²SCAN single point with electric field gradients on a coarser k-mesh as a check (18 atoms, 336 k-points): 2.8 min on 4 vCPUs (Intel Xeon).", "r²SCAN single point (18 atoms, 336 k-points): 41 s on 16 vCPUs (AMD EPYC).", "Together these used 43 vCPU-minutes."]}}